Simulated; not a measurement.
{"formula": "Mn2Pd9Sb", "space_group": "P4/mmm", "property": "relaxed structure and formation energy", "method": {"name": "r²SCAN", "program": "dft", "known_error": "On magnetic metals in our tests, it missed measured formation enthalpies by 0.08 eV per atom and volumes by 2% on average. Its competing phases and elements may have used any of our builds. Put on one zero, their energies agreed within 0.13 meV per atom in nine of ten, but about one magnetic run in fifty ended in another state."}, "notes": ["A learned potential took the relaxation's first steps, and DFT finished it. No distortion of lower symmetry was looked for, except any that an order of spins or orbitals brings, so the crystal may be unstable against one.", "The values with spin–orbit coupling rest on a further run, with no atom moved and the spins started along c. All the others leave it out.", "The hull is built from a list of measured and predicted phases of these elements, in the same method. Most of those were relaxed by a learned potential and then loosely by DFT, which in a few left the potential's cell as it was.", "In our tests the cohesive energies of 22 transition metals missed by 0.4 eV per atom on average, and a compound carries its elements' errors in proportion.", "The states at the Fermi level are averaged over about 0.1 eV.", "A label such as Pd1 counts that element's sites, in the structure's order.", "The formation energy is relative to antiferromagnetic δ-Mn (lower in r²SCAN than its usual form), fcc Pd (ferromagnetic in r²SCAN, unlike the real metal; the moments lower that metal by about 10 meV per Pd atom) and rhombohedral Sb.", "Our list of phases has no other structure of this formula, so none was compared.", "r²SCAN can give a metal moments that are too large, or that the real one lacks, and can choose the wrong order."], "structure": {"cell": {"a": 3.96, "c": 11.709}, "sites": [["Mn", "2g", 0, 0, 0.3388], ["Pd", "1c", 0.5, 0.5, 0], ["Pd", "2e", 0, 0.5, 0.5], ["Pd", "2h", 0.5, 0.5, 0.3355], ["Pd", "4i", 0, 0.5, 0.1717], ["Sb", "1a", 0, 0, 0]], "relaxed_in": "r²SCAN", "before_relaxation": {"source": "a calculated one from the Alexandria database", "space_group": "P4/mmm", "cell": {"a": 3.978, "c": 11.844}, "sites": [["Mn", "2g", 0, 0, 0.3395], ["Pd", "1c", 0.5, 0.5, 0], ["Pd", "2e", 0, 0.5, 0.5], ["Pd", "2h", 0.5, 0.5, 0.3356], ["Pd", "4i", 0, 0.5, 0.1724], ["Sb", "1a", 0, 0, 0]]}}, "values": {"formation_energy_eV_per_atom": -0.372, "energy_above_hull_meV_per_atom": 13, "cohesive_energy_eV_per_atom": 4.2, "band_gap_eV": 0.0, "states_at_fermi_level_per_eV_per_atom": 0.64, "unenhanced_sommerfeld_coefficient_mJ_per_K2_per_mol_of_atoms": 1.51, "density_g_per_cm3": 10.75, "volume_Å3_per_atom": 15.3, "magnetic_order": "ferromagnetic", "kind_of_order_is_decided_in_this_method": true, "net_moment_μB_per_formula_unit": 9.65, "formation_energy_with_spin_orbit_eV_per_atom": -0.368, "band_gap_with_spin_orbit_eV": 0.0, "states_at_fermi_level_with_spin_orbit_per_eV_per_atom": 0.65, "dimensions_of_bonding": 3, "is_polar": false, "nearest_neighbours_Å": {"Mn–Pd": 2.74, "Pd–Pd": 2.76, "Pd–Sb": 2.8}, "neighbours": {"Mn": "12 Pd (4 at 2.74, 4 at 2.78 and 4 at 2.80 Å) [cuboctahedron]", "Pd1": "4 Sb at 2.80 Å and 8 Pd at 2.82 Å [cuboctahedron]", "Pd2": "4 Mn at 2.74 Å and 8 Pd (4 at 2.76 and 4 at 2.80 Å) [cuboctahedron]", "Pd3": "8 Pd at 2.76 Å and 4 Mn at 2.80 Å [cuboctahedron]", "Pd4": "8 Pd (2 at 2.76, 4 at 2.80 and 2 at 2.82 Å), 2 Mn at 2.78 Å and 2 Sb at 2.82 Å [cuboctahedron]", "Sb": "12 Pd (4 at 2.80 and 8 at 2.82 Å) [cuboctahedron]"}, "shortest_distances_of_other_pairs_Å": {"Mn–Mn": 3.77, "Sb–Sb": 3.96, "Mn–Sb": 3.97}, "lowest_mixture_of_other_formulas": [{"formula": "MnPd3", "space_group": "I4/mmm", "share_of_atoms": 0.667, "formation_energy_eV_per_atom": -0.364, "structure_is_from": "the Materials Project"}, {"formula": "Pd20Sb7", "space_group": "R-3", "share_of_atoms": 0.3, "formation_energy_eV_per_atom": -0.439, "structure_is_from": "the Materials Project"}, {"formula": "Pd5Sb", "space_group": "C2/m", "share_of_atoms": 0.033, "formation_energy_eV_per_atom": -0.315, "structure_is_by_analogy": true}], "energy_above_that_mixture_meV_per_atom": 13}, "notes_on_the_results": {"notes": ["The relaxed crystal is itself among the listed phases, one from Alexandria."]}, "run_times": {"relaxation_and_ground_state": ["The learned potential PET-OMat, first guess at the structure, which DFT may not use (12 atoms): 10 s on 4 vCPUs (Intel Xeon).", "r²SCAN single point, 3 runs (12 atoms, spin-polarised): from 13 s (50 k-points) to 32 s (256 k-points, light settings) on 4 vCPUs (AMD EPYC), summing to 68 s.", "r²SCAN single point, 14 runs (spin-polarised): from 12 s (24 atoms, 128 k-points, light settings) to 76 s (48 atoms, 64 k-points, light settings) on 16 vCPUs (AMD EPYC), summing to 5.9 min.", "r²SCAN relaxation, 3 runs (12 atoms, spin-polarised): from 11 s (196 k-points, 5 steps) to 34 s (648 k-points, 4 steps) on 16 vCPUs (AMD EPYC), summing to 66 s.", "r²SCAN single point with band energies (12 atoms, 648 k-points, bands at 126 k-points, spin-polarised): 32 s on 16 vCPUs (AMD EPYC).", "r²SCAN single point with density of states (12 atoms, 150 k-points, 1,200-point k-mesh for the density of states, spin-polarised): 21 s on 16 vCPUs (AMD EPYC).", "r²SCAN+SOC single point with density of states (12 atoms, 150 k-points, 1,200-point k-mesh for the density of states): 37 s on 16 vCPUs (AMD EPYC).", "Together these used 2.3 vCPU-hours."]}}